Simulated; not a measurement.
{"formula": "Sc5In2Si2", "space_group": "Cmce", "property": "optical response and colour of a metal", "method": {"name": "r²SCAN", "program": "dft", "known_error": "In our tests on 21 metals, its reflectance near 633 nm missed the measured one by 4 percentage points in the median, but by 19 to 28 in copper, TiN and AuAl₂, and in an earlier test by 38 in VN."}, "notes": ["The spectrum is that of independent particles, without local fields or spin–orbit coupling. The free electrons' damping isn't calculated, but taken as 0.1 eV. The transitions between bands are smeared by 0.1 eV, and their lifetimes, which would smooth peaks and dips, are left out.", "A reflectance is a flat surface's at normal incidence, and the colour is that of its mirror reflection in daylight. They and ε are means over polarisations. The film is free-standing and has that mean ε, and the sunlight is AM1.5G. The sphere is far smaller than the wavelength, and a value for a range is a mean over photon energy.", "The lowest plasmon is taken as the first energy at which ε₁ rises through zero with an ε₂ under 2, or under 5 if that zero is sharp. The strongest peak of energy loss can lie far higher. Over 8 eV ε₁ often grazes zero, so the plasmon can be many eV wide, and another zero could have counted. Its energy hasn't been tested against measurement."], "structure": {"cell": {"a": 14.938, "b": 7.181, "c": 7.144}, "sites": [["Sc", "4a", 0, 0, 0], ["Sc", "16g", 0.1215, 0.1808, 0.3213], ["In", "8d", 0.2223, 0, 0], ["Si", "8f", 0, 0.1225, 0.6238]], "relaxed_in": "r²SCAN", "starting_structure": "a calculated one from the Alexandria database"}, "values": {"unscreened_plasma_energy_of_free_electrons_eV": 2.32, "least_unscreened_plasma_energy_over_polarisations_eV": 1.42, "polarisation_of_plasmon_and_onset": "along b", "lowest_plasmon_eV": 14.09, "interband_onset_eV": null, "reflectance_percent": {"450 nm": 46, "550 nm": 48, "633 nm": 52, "650 nm": 52}, "permittivity_at_633_nm": {"ε1": -0.06, "ε2": 17}, "interband_ε2": {"0.5 eV": 71, "0.75 eV": 40, "1 eV": 27, "1.25 eV": 22, "1.5 eV": 19, "2 eV": 16, "3 eV": 11, "5 eV": 9.2}, "plasmonic_quality_−ε1/ε2_at_633_nm": 0.0, "colour_CIELAB": {"L*": 75, "a*": 3, "b*": 3, "C*": 4}, "sunlight_absorbed_by_an_opaque_piece_percent": 46, "daylight_through_a_10_nm_film_percent": 30, "width_of_hyperbolic_range_eV": 0.0, "absorption_of_a_small_sphere_in_water_um2_per_um3": {"400 to 700 nm": 19, "700 to 1350 nm": 6.1}, "mean_interband_ε2_from_800_to_2500_nm": 32}, "ground_state": {"method": "r²SCAN", "program": "dft", "energy_above_hull_meV_per_atom": 53, "magnetic_order": "none"}, "notes_on_the_results": {"notes": ["The free electrons' plasma energy is 2.32 eV (1.4 along a, 2.7 along b and 2.6 along c). The plasmon is given for light polarised along b, where the crystal conducts best. That polarisation's ε₁ first rises through zero at 2.35 eV, but with an ε₂ of 11 that is too damped to count as a plasmon. The lowest zero that is sharp, or has little loss, is the plasmon at 14.09 eV.", "Up to 8 eV, the mean ε₂ of the transitions between bands has a local peak of 9.3 at 4.7 eV. For light polarised along b, the ε₂ of the transitions between bands is already over 1 at 0.3 eV, the lowest energy that is looked at, so no onset is given. A clear window, in which it stays under 1 just above the plasmon, is looked for only where the plasmon lies under 5 eV.", "At 633 nm, by axis, ε is 4.4 + 23i along a, −2.7 + 14i along b and −1.9 + 14i along c. Depending on the polarisation, it reflects 53% along a, 52% along b and 50% along c, a contrast of 3 points.", "Between 0.5 and 5 eV, a small sphere of it in water absorbs with its most prominent peak at 4.00 eV, where its cross-section for each volume is 50 μm² per μm³ and ε is −0.70 + 6.2i. The sphere's plasmon needs ε₁ near −3.5 and a small ε₂.", "From 0.83 eV to 2.63 eV, ε₁ is negative for one polarisation and positive for another, and that is the widest of several such stretches. But to count as hyperbolic it has to be larger in size than ε₂ in both, and no such range is 0.05 eV wide. Within that stretch it comes nearest at 1.04 eV, where ε is 8.4 + 19i along a, −11 + 33i along b and −13 + 27i along c."]}, "run_times": {"this_property": ["r²SCAN single point with independent-particle optics (18 atoms, 144 k-points, 36-point k-mesh for the optics, 249 bands, k·p interpolation between the k-points): 42 s on 16 vCPUs (AMD EPYC)."]}}